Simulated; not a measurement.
{"formula": "La2NSeF", "space_group": "C2/m", "property": "phonon spectrum", "method": {"name": "harmonic phonons by finite displacements in r²SCAN", "program": "The DFT code for the forces and phonopy 4.13 for the interpolation, with our own scripts for the force constants and sums", "known_error": "In our tests of r²SCAN on insulators without moments, the highest optical frequency at Γ, without any longitudinal shift, was typically 1.3% from the measured one (91 crystals) and the entropy at 298 K 1.2% (62), with nine in ten within about 6 and 4%, but one soft polar mode was 30% too low."}, "notes": ["The force constants are from frozen waves at 6 distinct wavevectors, on a superlattice that is at least 8 Å across.", "The LO–TO splitting is from Born charges and ε∞ found by perturbation theory with r²SCAN.", "The optical frequencies at Γ are without the shift of the longitudinal modes.", "On a superlattice under 10 Å across the displacements may be off by 5% or more, since it has few of the long waves on which they rest.", "The sums over the modes are given whether or not the crystal survives to each temperature, and leave out anharmonicity and thermal expansion.", "An instability between the calculated wavevectors could be missed, as could a weak one to a uniform strain.", "The Debye temperature is that of a Debye spectrum with the same mean frequency, and can lie far from the usual one, which rests on the sound waves.", "The dispersion's lines are in the reciprocal axes of the conventional cell, and run from Γ up to the wave that doubles the primitive cell. A point with * is interpolated, which is least sure for the lowest branches, and can make a real mode imaginary. At ζ = 0 the longitudinal modes have their shift for that direction. On a superlattice under 10 Å across, a low mode with * can be off by half or more, as one was in our test of HfVGe.", "Wavevectors q are in the reciprocal axes of the conventional cell.", "The remaining notes are on the crystal's structure and ground state.", "The gap in r²SCAN is typically 20 to 30% too narrow, by our tests."], "values": {"has_imaginary_modes": false, "highest_frequency_cm-1": 551, "optical_frequencies_at_gamma_cm-1": [64, 67, 69, 84, 89, 96, 107, 120, 133, 135, 148, 148, 163, 181, 206, 232, 244, 250, 256, 266, 276, 325, 326, 389, 421, 505, 517], "highest_longitudinal_frequency_at_gamma_cm-1": 551, "frequencies_at_zone_boundary_cm-1": {"q = (1, 0, 0)": [22, 56, 58, 62, 76, 79, 94, 95, 109, 110, 117, 132, 134, 140, 141, 158, 187, 201, 227, 241, 244, 283, 285, 299, 313, 329, 387, 452, 528, 537], "q = (1, 0, 1/2)": [25, 40, 49, 53, 66, 80, 89, 99, 102, 111, 126, 134, 134, 136, 151, 156, 197, 198, 228, 242, 244, 283, 297, 306, 314, 329, 389, 417, 511, 551], "q = (0, 0, 1/2)": [40, 49, 54, 64, 66, 76, 86, 88, 89, 112, 122, 131, 131, 135, 141, 177, 190, 212, 232, 243, 249, 256, 267, 276, 324, 325, 388, 490, 528, 536], "q = (1/2, 1/2, 0)": [60, 75, 78, 79, 86, 109, 110, 110, 123, 131, 137, 140, 145, 148, 166, 175, 177, 201, 232, 234, 245, 253, 273, 294, 324, 380, 456, 476, 482, 487], "q = (1/2, 1/2, 1/2)": [60, 75, 77, 80, 89, 106, 109, 110, 124, 134, 136, 141, 144, 148, 164, 167, 181, 203, 232, 234, 246, 252, 273, 291, 327, 381, 454, 476, 481, 490]}, "dispersion_cm-1": {"(ζ, 0, 0)": {"ζ = 0": [0, 0, 0, 64, 69, 84, 84, 89, 96, 107, 120, 133, 135, 148, 163, 165, 181, 206, 232, 249, 250, 266, 276, 290, 325, 326, 389, 454, 517, 544], "ζ = 1/2*": [29, 31, 57, 62, 69, 80, 83, 95, 96, 105, 123, 133, 135, 142, 149, 167, 184, 206, 229, 245, 246, 275, 280, 294, 319, 328, 389, 453, 521, 542], "ζ = 1": [22, 56, 58, 62, 76, 79, 94, 95, 109, 110, 117, 132, 134, 140, 141, 158, 187, 201, 227, 241, 244, 283, 285, 299, 313, 329, 387, 452, 528, 537]}, "(0, ζ, 0)": {"ζ = 0": [0, 0, 0, 64, 67, 69, 84, 89, 107, 115, 120, 133, 143, 148, 148, 163, 181, 206, 232, 244, 250, 256, 276, 295, 325, 389, 421, 464, 505, 517], "ζ = 1/2*": [60, 76, 77, 88, 90, 98, 98, 114, 121, 135, 141, 141, 145, 149, 166, 171, 178, 201, 232, 234, 249, 249, 273, 294, 324, 380, 456, 474, 483, 487], "ζ = 1": [22, 56, 58, 62, 76, 79, 94, 95, 109, 110, 117, 132, 134, 140, 141, 158, 187, 201, 227, 241, 244, 283, 285, 299, 313, 329, 387, 452, 528, 537]}, "(0, 0, ζ)": {"ζ = 0": [0, 0, 0, 64, 67, 69, 84, 89, 96, 107, 120, 133, 135, 148, 163, 177, 191, 206, 232, 245, 250, 259, 266, 276, 325, 326, 389, 505, 517, 535], "ζ = 1/4*": [23, 29, 50, 64, 66, 71, 83, 84, 94, 110, 126, 132, 135, 135, 154, 178, 190, 210, 232, 244, 250, 258, 267, 276, 324, 326, 388, 496, 523, 536], "ζ = 1/2": [40, 49, 54, 64, 66, 76, 86, 88, 89, 112, 122, 131, 131, 135, 141, 177, 190, 212, 232, 243, 249, 256, 267, 276, 324, 325, 388, 490, 528, 536]}}, "density_of_states": {"bin_width_cm-1": 40, "percent_of_modes": [1, 13, 16, 19, 8, 8, 10, 4, 3, 4, 2, 3, 6, 1]}, "mean_frequency_cm-1": 208, "mean_frequency_by_element_cm-1": {"La": 128, "N": 410, "Se": 115, "F": 260}, "debye_temperature_of_the_mean_frequency_K": 400, "widest_gap_cm-1": 13, "branch_groups": [{"branches": 18, "range_cm-1": [0, 212], "kinetic_energy_percent": {"La": 64, "Se": 33}}, {"branches": 12, "range_cm-1": [225, 551], "kinetic_energy_percent": {"N": 48, "F": 47}}], "zero_point_energy_meV_per_atom": 38.8, "vibrational_free_energy_meV_per_atom": {"50 K": 38, "100 K": 34, "200 K": 17, "298 K": -11, "600 K": -138, "1000 K": -364}, "vibrational_entropy_J_per_K_mol_atoms": {"50 K": 3.7, "100 K": 10.9, "200 K": 22.8, "298 K": 31.3, "600 K": 47.8, "1000 K": 60.3}, "isochoric_heat_capacity_J_per_K_mol_atoms": {"50 K": 6.9, "100 K": 13.9, "200 K": 20.2, "298 K": 22.4, "600 K": 24.2, "1000 K": 24.7}, "isochoric_specific_heat_at_298_K_J_per_g_K": 0.288, "mean_on_site_force_constant_N_per_m": {"La": 167, "N": 146, "Se": 72, "F": 80}, "rms_displacement_along_one_axis_at_298_K_Å": {"La": 0.083, "N": 0.088, "Se": 0.11, "F": 0.099}, "rms_displacement_along_one_axis_at_0_K_Å": {"La": 0.035, "N": 0.058, "Se": 0.047, "F": 0.061}, "rms_displacement_by_axis_at_298_K_Å": {"La": {"a": 0.092, "b": 0.079, "c": 0.084}, "N": {"a": 0.089, "b": 0.089, "c": 0.087}, "Se": {"a": 0.144, "b": 0.091, "c": 0.117}, "F": {"a": 0.096, "b": 0.092, "c": 0.107}}}, "structure": {"cell": {"a": 13.559, "b": 4.073, "c": 9.865, "beta": 125.72}, "sites": [["La", "4i", 0.0628, 0, 0.3286], ["La", "4i", 0.3414, 0, 0.9184], ["N", "4i", 0.4609, 0, 0.8178], ["Se", "4i", 0.3163, 0, 0.3645], ["F", "4i", 0.1541, 0, 0.9294]], "relaxed_in": "r²SCAN", "starting_structure": "a calculated one from the Alexandria database"}, "ground_state": {"method": "r²SCAN", "program": "dft", "energy_above_hull_meV_per_atom": 16, "magnetic_order": "none"}, "notes_on_the_results": {"notes": ["The zone's boundary is listed only where a wave doubles the cell. The softest mode there has 65% of its kinetic energy on La and 31% on Se."]}, "run_times": {"this_property": ["r²SCAN single point, 21 runs (10 atoms, 128 k-points): 32 to 50 s each on 4 vCPUs (AMD EPYC), summing to 12 min.", "r²SCAN single point, 62 runs (20 atoms, 64 k-points): 18 to 54 s each on 16 vCPUs, summing to 25 min.", "r²SCAN DFPT permittivity and Born charges with their ground state (10 atoms, 81 k-points, further k-points of its own for the field's response): 22 s on 16 vCPUs (AMD EPYC).", "phonopy, phonon spectrum and thermal properties from given force constants (10 atoms): 4 s on 4 vCPUs (AMD EPYC).", "phonopy, phonon density of states from given force constants (10 atoms): 3 s on 4 vCPUs (AMD EPYC).", "phonopy, phonon dispersion from given force constants (10 atoms): 2 s on 4 vCPUs (AMD EPYC).", "Together these used 7.5 vCPU-hours."]}}